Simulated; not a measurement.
{"formula": "KEu(SO4)2", "space_group": "P-1", "property": "relaxed structure and formation energy", "method": {"name": "r²SCAN", "program": "dft", "known_error": "On oxides and halides in our tests, it missed measured formation enthalpies by 0.07 eV per atom and volumes by 1% on average. Its competing phases and elements may have used any of our builds. Put on one zero, their energies agreed within 0.13 meV per atom in nine of ten, but about one magnetic run in fifty ended in another state."}, "notes": ["A learned potential took the relaxation's first steps, and DFT finished it. No distortion of lower symmetry was looked for, except any that an order of spins or orbitals brings, so the crystal may be unstable against one.", "The hull is built from a list of measured and predicted phases of these elements, in the same method. Most of those were relaxed by a learned potential and then loosely by DFT, which in a few left the potential's cell as it was.", "A label such as S1 counts that element's sites, in the structure's order.", "Our list of phases has no other structure of this formula, so none was compared.", "r²SCAN puts Eu's filled 4f levels too high, which narrows the gap of a compound of divalent Eu or closes it, and its volume can be 5% too small. It also binds trivalent Eu too weakly, by about 0.6 eV for each Eu atom beyond its usual error, in our test against measurement.", "Beside the open 4f shell of trivalent Ce, Eu or Yb, the gap in r²SCAN usually opens at the 4f levels, and was 4 to 8 times too narrow in our tests on five oxides.", "r²SCAN can choose the wrong magnetic order, or give one to a crystal that really has none."], "caution": "Some of these results are doubtful; see the notes after them.", "structure": {"cell": {"a": 5.477, "b": 6.883, "c": 8.833, "alpha": 97.54, "beta": 93.21, "gamma": 89.12}, "sites": [["K", "2i", 0.2539, 0.3332, 0.2995], ["Eu", "2i", 0.2077, 0.196, 0.7751], ["S", "2i", 0.2573, 0.8176, 0.4379], ["S", "2i", 0.2609, 0.7233, 0.947], ["O", "2i", 0.0462, 0.6821, 0.432], ["O", "2i", 0.1077, 0.6787, 0.0703], ["O", "2i", 0.1807, 0.9618, 0.3335], ["O", "2i", 0.1705, 0.9044, 0.8905], ["O", "2i", 0.2477, 0.5609, 0.8197], ["O", "2i", 0.3145, 0.9116, 0.5942], ["O", "2i", 0.4747, 0.7042, 0.3823], ["O", "2i", 0.4816, 0.2514, 0.9933]], "relaxed_in": "r²SCAN", "before_relaxation": {"source": "a guess, made by putting other elements into another crystal's structure, and relaxing or resizing it with learned potentials", "space_group": "P-1", "cell": {"a": 5.544, "b": 7.024, "c": 8.852, "alpha": 95.49, "beta": 90.53, "gamma": 90.9}, "sites": [["K", "2i", 0.2408, 0.3466, 0.3054], ["Eu", "2i", 0.2146, 0.1902, 0.7776], ["S", "2i", 0.2464, 0.8312, 0.4259], ["S", "2i", 0.2714, 0.7205, 0.9491], ["O", "2i", 0.0368, 0.6964, 0.4241], ["O", "2i", 0.1009, 0.6802, 0.0691], ["O", "2i", 0.1895, 0.9674, 0.3148], ["O", "2i", 0.1991, 0.8986, 0.8862], ["O", "2i", 0.2685, 0.5632, 0.8268], ["O", "2i", 0.2876, 0.9269, 0.5781], ["O", "2i", 0.4613, 0.7188, 0.3791], ["O", "2i", 0.4819, 0.2539, 0.9867]]}}, "values": {"formation_energy_eV_per_atom": -2.122, "energy_above_hull_meV_per_atom": 0, "cohesive_energy_eV_per_atom": 4.76, "band_gap_eV": 0.42, "gap_is_direct": false, "least_direct_gap_eV": 0.46, "density_g_per_cm3": 3.86, "volume_Å3_per_atom": 13.73, "magnetic_order": "ferromagnetic", "kind_of_order_is_decided_in_this_method": false, "net_moment_μB_per_formula_unit": 6.0, "dimensions_of_bonding": 3, "is_polar": false, "nearest_neighbours_Å": {"S–O": 1.47, "Eu–O": 2.35, "K–O": 2.65}, "neighbours": {"K": "11 O at 2.65 to 3.38 Å [2 more O at 3.72 to 3.78 Å]", "Eu": "8 O at 2.35 to 2.50 Å", "S1 and S2": "4 O at 1.47 to 1.49 Å", "O1, O5 and O7": "1 S at 1.48 to 1.49 Å, 1 Eu at 2.45 to 2.50 Å and 2 K at 2.79 to 3.14 Å", "O2, O4, O6 and O8": "1 S at 1.47 to 1.48 Å, 1 Eu at 2.35 to 2.44 Å and 1 K at 3.02 to 3.38 Å", "O3": "1 S at 1.48 Å, 1 Eu at 2.49 Å and 1 K at 2.65 Å"}, "shortest_distances_of_other_pairs_Å": {"K–S": 3.4}, "lowest_mixture_of_other_formulas": [{"formula": "Eu2(SO4)3", "space_group": "C2/c", "share_of_atoms": 0.708, "formation_energy_eV_per_atom": -2.111, "structure_is_by_analogy": true}, {"formula": "K2SO4", "space_group": "Pnma", "share_of_atoms": 0.292, "formation_energy_eV_per_atom": -2.047, "structure_is_from": "the Materials Project"}], "energy_above_that_mixture_meV_per_atom": -29}, "notes_on_the_results": {"notes": ["Through its 8 O, Eu shares an edge with 1 S, and corners with 6 S. Through its 4 O, S1 shares an edge with 1 Eu, and corners with 2 Eu. Through its 4 O, S2 shares corners with 4 Eu. That count leaves out K.", "The formation energy is relative to bcc K, distorted bcc Eu (antiferromagnetic in r²SCAN), orthorhombic S₈ and O₂ molecules.", "Its Eu has a moment of about 6 μB, which marks it as trivalent, or nearly so. The real trivalent ion has no moment in its ground state, since its orbital moment, which is left out here, cancels its spin. r²SCAN also puts its one empty majority-spin 4f level at or just above the Fermi level, which closes any real gap or makes it far too narrow.", "The magnetic order is undecided, since the lowest states are too close to rank with confidence.", "The band gap is indirect, from the zone-boundary point k = (0.5, 0.5, −0.5) to the zone-boundary point k = (0.5, 0.5, 0). Both edges of the gap belong to the majority spin. The least direct gap within one spin lies at the zone-boundary point k = (0.5, 0.5, −0.5). Here k is in the reciprocal axes of the conventional cell."]}, "run_times": {"relaxation_and_ground_state": ["The learned potential PET-OMat, first guess at the structure, which DFT may not use (24 atoms): 13 s on 4 vCPUs (AMD EPYC).", "r²SCAN single point, 26 runs (spin-polarised): from 14 s (48 atoms, 36 k-points, light settings) to 56 s (48 atoms, 70 k-points) on 16 vCPUs, summing to 13 min.", "r²SCAN relaxation (24 atoms, 60 k-points, spin-polarised, 7 steps): 39 s on 16 vCPUs (Intel Xeon).", "r²SCAN single point with band energies, 2 runs (24 atoms, 140 k-points, spin-polarised): 29 s (bands at 66 k-points) and 58 s (bands at 225 k-points) on 16 vCPUs.", "Together these used 3.9 vCPU-hours."]}}